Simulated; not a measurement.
{"formula": "Ba2LaTeO6", "space_group": "I4/m", "property": "magnetic ground state among collinear orders", "method": {"name": "r²SCAN", "program": "dft", "known_error": "On oxides and halides that come out as metals without a U in our tests, it told rightly whether a magnet has a net moment or is an antiferromagnet in 25 of 44, and gave moments to 32 of 38 that have no magnetic order. Its competing phases and elements may have used any of our builds. Put on one zero, their energies agreed within 0.13 meV per atom in nine of ten, but about one magnetic run in fifty ended in another state."}, "notes": ["The moments are spins alone, and a site's is that within a sphere whose radius is about 0.4 of its atom's shortest bond.", "A label such as O1 counts that element's sites, in the structure's order.", "The values with spin–orbit coupling rest on a further run, with no atom moved and the spins started along c. All the others leave it out.", "The polarisation is averaged over about 0.1 eV.", "Without a U, r²SCAN can turn an insulating oxide or halide with moments into a metal.", "r²SCAN can give a metal moments that are too large, or that the real one lacks, and can choose the wrong order."], "caution": "Some of these results are doubtful; see the notes after them.", "structure": {"cell": {"a": 6.147, "c": 8.845}, "sites": [["Ba", "4d", 0, 0.5, 0.25], ["La", "2a", 0, 0, 0], ["Te", "2b", 0, 0, 0.5], ["O", "4e", 0, 0, 0.266], ["O", "8h", 0.2156, 0.3206, 0]], "relaxed_in": "r²SCAN", "starting_structure": "a calculated one from the Open Quantum Materials Database"}, "values": {"magnetic_order": "ferromagnetic", "kind_of_order_is_decided_in_this_method": false, "net_moment_μB_per_formula_unit": 0.51, "magnetisation_T": 0.035, "site_moments_μB": {"Te": 0.07, "O1": 0.06, "O2": 0.06}, "spin_polarisation_at_fermi_level_percent": 18, "with_spin_orbit": {"net_spin_moment_μB_per_formula_unit": 0.74}, "without_it_on_the_same_k_points": {"net_spin_moment_μB_per_formula_unit": 0.74}, "list_of_orders": [{"order": "parallel spins", "energy_meV_per_magnetic_atom": 0}, {"order": "no moments", "energy_meV_per_magnetic_atom": 0.2}]}, "ground_state": {"method": "r²SCAN", "program": "dft", "energy_above_hull_meV_per_atom": 139}, "notes_on_the_results": {"notes": ["By their coarse meshes of k-points, the list's energies can be several meV off.", "The magnetic order is undecided, since no order with opposed spins was tried. The values are for parallel spins.", "This is the lowest state found from two collinear starts. The list's distances and energies, per Te or O atom, are from rougher runs with fewer k-points, on the structure relaxed from parallel spins. With the full k-points, and relaxed only where that promised a gain, the best other state lies 0.5 meV per Te or O atom higher.", "Its states at the Fermi level have no value with spin–orbit coupling, since the ground state and the further runs with it and without it don't all have the same net moment, which may or may not be the coupling's doing.", "By the formula's charges, its Te has a partly filled s shell, so in the real crystal those ions may split into two valences, and have no moments. In our tests the lowest forms of BaBiO₃, SrBiO₃ and BiO₂ had two Bi sites and no moments."]}}